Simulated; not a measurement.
{"formula": "CuMnO2", "space_group": "C2/m", "property": "altermagnetism and spin splitting", "method": {"name": "r²SCAN+U (U = 1.7 eV on Mn)", "program": "dft", "known_error": "Its classing of a given order agreed with a second analysis for all 137 antiferromagnets in our tests, so it is as sure as the calculated order and structure."}, "notes": ["The remaining notes are on the crystal's structure and ground state.", "In our tests on oxides, the gap in r²SCAN with a U missed measured ones by 0.5 eV on average, and was about as often too wide as too narrow.", "r²SCAN+U can choose the wrong magnetic order, or give one to a crystal that really has none."], "caution": "The crystal's structure or ground state is in some doubt; see the notes after the results.", "structure": {"cell": {"a": 5.618, "b": 2.895, "c": 5.869, "beta": 103.96}, "sites": [["Cu", "2a", 0, 0, 0], ["Mn", "2d", 0, 0.5, 0.5], ["O", "4i", 0.0938, 0, 0.3197]], "relaxed_in": "r²SCAN+U (U = 1.7 eV on Mn)", "starting_structure": "a calculated one from the Materials Project"}, "values": {"is_altermagnet": false, "largest_spin_moment_within_a_sphere_μB": 3.39}, "measured": ["Measured: ordered moment 3.03 μB (for Mn, roughly, at 4 K, by neutron diffraction, on a powder).", "Measured: ordered moment 3.03 μB (for Mn, 4 K, neutron powder diffraction)."], "ground_state": {"method": "r²SCAN+U", "program": "dft", "energy_above_hull_meV_per_atom": 0, "magnetic_order": "antiferromagnetic"}, "notes_on_the_results": {"notes": ["In the calculated order, spins are opposed in all of the Mn–Mn pairs at 2.89 Å and in half at 3.16 Å. The real crystal's pattern can be another.", "It isn't an altermagnet, since a translation takes one spin's atoms to the other's, which makes the two spins' bands the same at every k-point. None of the orders that were searched is one.", "The remaining notes are on the crystal's structure and ground state.", "In its magnetic order, a distortion strains the crystal by up to 0.3%, which is averaged out in the structure that is given."]}}